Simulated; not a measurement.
{"property": "core-level binding energies and their shifts (XPS)", "surface": "bare TiN(100)", "species": "BuOH (butanol), adsorbed whole. Its O is bonded to 1 Ti of the surface. It donates 1 hydrogen bond.", "structure_from": "r²SCAN+rVV10 in our DFT code relaxed it, after a search with a learned potential. It's the lowest structure found in which the adsorbate stays whole, and its reactions, which may lead lower, weren't searched for. In that functional it lies at -1.11 eV from the clean slab and the free adsorbate.", "series": ["Core levels after adsorption of water and the alcohols, ROH, on bare TiN(100), changing the group R", "Core levels after adsorption of butyl compounds, BuX, on bare TiN(100), changing the head group X", "Core levels after adsorption of BuOH on the metals, nitrides and oxides that meet in selective deposition, changing the surface"], "slab": "The slab was cut from the bulk crystal, with 4 atomic layers. The lowest 2 are held at the bulk's places. Here its cell has 52 Ti, 52 N, 4 C, O and 10 H in all, on 1.16 nm², which makes 0.86 of the added species per nm².", "definition": "A binding energy is the energy that takes one electron out of that atom's core shell, with the other electrons relaxed and the nuclei held, as in the main line of an X-ray photoelectron spectrum (XPS). It counts from the Fermi level. For a shift from a gas, the clean face's work function is added. A shift is this line less the other, so that a positive one is a higher binding energy. Its initial-state part is the change in the depth of the shell's Kohn–Sham level without a hole, and its final-state part is the rest, which is negative where the hole is better screened. Satellites, multiplets and vibrations are left out.", "method": "Plane-wave PAW DFT in VASP 6.6.1, in r²SCAN, RPBE and PBEsol, all on that one structure, with a cutoff of 450 eV, real-space projectors, Gaussian smearing of 0.15 eV, a Γ-centred 3×3 mesh, and the Coulomb kernel cut off across the vacuum. The PAW files are Ti_sv, N_GW, C, O and H. Each energy is the difference of two self-consistent total energies, with and without the hole (ΔSCF). The hole is spherical and has no spin, and the rest of the core is frozen. The runs have no spin. The electron goes to the Fermi level. Our own classical correction, for a charge and its mirror image with the calculated dipole, takes out the repulsion of the hole's periodic images. Charges are Bader's, from critic2, and count the hole's own. They're only a rough guide to a shift, since a hole makes its atom's basin swell, and the border between two atoms of one element moves easily. So a species' gain of Bader electrons overstates what the hole draws from the slab, most of all where its atom is bonded to the surface. A bond here is a distance within about 0.4 Å of the sum of two covalent radii.", "scale": "The calculation gives only differences, so each functional is made to match one measured line of each element, which no shift depends on: O 1s at 539.9 eV in H2O gas (as given by Ozaki et al., 2016); C 1s at 290.84 eV in CH4 gas (as given by Wang and Chong, 2025); Ti 2p3/2 at 453.8 eV from the Fermi level in titanium (as given by the X-Ray Data Booklet); N 1s at 405.52 eV in NH3 gas (as given by Jana and Herbert, 2023).", "known_errors": "Our lab check was on faces of metals, clean and with atoms or small molecules. r²SCAN missed 19 measured shifts of the substrate's own top atoms by 0.07 eV on average, or 20% of their mean size (RPBE by 0.06 eV and PBEsol by 0.06 eV), and by 0.1 at most, and had the right sign in 15 of the 15 of 0.2 eV or more. It missed 34 binding energies by 0.20 eV on average, or 0.05% (RPBE by 0.26 eV and PBEsol by 0.27 eV), and by 0.7 at most. In a change of those from one species or surface to another it missed by 0.29 eV, or 23% of the changes' mean size. That met our own marks. It had no case like this one, with such a species on this sort of substrate, so these values' errors may be larger. The scale of Ti is set in a metallic crystal, and carries over to other materials less well. On such scales r²SCAN's binding energies of gases were off from measurements by -0.1 to +0.1 eV for Sn, -1.2 to -0.3 eV for Ti, -1.1 to -0.3 eV for Cr, +0.3 to +0.4 eV for Fe and +0.2 to +0.9 eV for Co (at most 0.3%), and no other element was tested. A distance between such a line and another element's has that error too, and shifts between like compounds should be surer. On the molecules by which we chose the PAW files, r²SCAN's shifts differed on average from those of all-electron PySCF, whose whole core relaxes, by 0.03 eV for O (2%; 8 molecules; 0.05 eV in the final-state part alone), 0.05 eV for C (1%; 10 molecules; 0.03 eV in the final-state part alone), 0.09 eV for Ti (3%; 3 molecules; 0.10 eV in the final-state part alone) and 0.04 eV for N (1%; 8 molecules; 0.02 eV in the final-state part alone). In tests on Al, Cu or Ru, a line moved by 0.02 eV on average and 0.07 at most with the holes twice as far apart, at the same coverage (6 holes, in PBEsol); by 0.01 eV on average and 0.02 at most with a finer k-mesh (6 holes, in PBEsol); by 0.04 eV on average and 0.14 at most with a cutoff of 600 eV and exact projectors (6 holes, in r²SCAN). At the top of a tall species the holes' distance moved one by 0.11 eV. No thicker slab of a metal was tested. No shift of a surface species from a free molecule was checked against measurements, and such a one also has the error of the face's vacuum level. The lines are for this coverage, and include the field of the species in the other cells. In three PBEsol tests outside metals, a quarter of the coverage moved a line by 0.14 to 0.37 eV, or 14 to 27% of the species' change to the vacuum level. A line also depends on its structure: bonds 0.02 Å shorter moved one molecule's Hf 4f by 0.22 eV.", "substrate": {"about": "Its own lines are of a hole in a supercell of 128 atoms of the bulk crystal, at the slab's calculated lattice. The scales' crystals have lattices of their own, so even a pure metal's line can differ a little from the one that sets its scale.", "binding_energy_eV": {"Ti 2p3/2": {"r²SCAN": 454.73, "RPBE": 454.75, "PBEsol": 454.76}, "N 1s": {"r²SCAN": 397.22, "RPBE": 397.22, "PBEsol": 397.43}}, "clean_face's_work_function_eV": {"r²SCAN": 2.71, "RPBE": 2.63, "PBEsol": 2.91}, "work_function_with_the_species_in_r²SCAN_eV": 2.21}, "lines": [{"line": "O 1s", "atom": "O1", "which_is": "O in BuOH, bonded to H and C, and to Ti of the surface", "atoms_like_it_with_itself": 1, "bond_lengths_ang": {"H": [0.97], "C": [1.44], "surface Ti": [2.28]}, "hydrogen_bonds": ["donated to N, 2.23 Å from the H"], "height_over_the_clean_face's_outermost_heavy_atom_ang": 2.2, "doubt": "With a hole in every cell the work function is under 2 eV, so the species probably draws too many electrons. In one such test, putting the holes twice as far apart cut those by 30%, and the line by 0.11 eV.", "binding_energy_eV": {"r²SCAN": 534.31, "RPBE": 534.16, "PBEsol": 534.16}, "shifts": [{"from": "free BuOH's O bonded to H and C", "eV": {"r²SCAN": -1.63, "RPBE": -1.81, "PBEsol": -1.64}, "initial-state_part_in_r²SCAN_eV": 1.22, "final-state_part_in_r²SCAN_eV": -2.85}], "in_r²SCAN": {"bader_charge_without_and_with_the_hole_e": [-1.25, -0.9], "species'_gain_of_bader_electrons_with_the_hole": 0.61, "correction_for_the_hole's_images_already_included_eV": -0.01}}, {"line": "C 1s", "atom": "C2", "which_is": "C in BuOH, bonded to 2 H, O and C", "atoms_like_it_with_itself": 1, "bond_lengths_ang": {"H": [1.1, 1.1], "O": [1.44], "C": [1.51]}, "height_over_the_clean_face's_outermost_heavy_atom_ang": 3.1, "doubt": "With a hole in every cell the work function is under 2 eV, so the species probably draws too many electrons. In one such test, putting the holes twice as far apart cut those by 30%, and the line by 0.11 eV.", "binding_energy_eV": {"r²SCAN": 287.99, "RPBE": 287.79, "PBEsol": 287.76}, "shifts": [{"from": "free BuOH's C bonded to 2 H, O and C", "eV": {"r²SCAN": -1.39, "RPBE": -1.58, "PBEsol": -1.43}, "initial-state_part_in_r²SCAN_eV": 0.81, "final-state_part_in_r²SCAN_eV": -2.2}], "in_r²SCAN": {"bader_charge_without_and_with_the_hole_e": [0.48, -0.64], "species'_gain_of_bader_electrons_with_the_hole": 0.64, "correction_for_the_hole's_images_already_included_eV": -0.01}}, {"line": "C 1s", "atom": "C3", "which_is": "C in BuOH, bonded to 2 H and 2 C", "atoms_like_it_with_itself": 2, "bond_lengths_ang": {"H": [1.09, 1.1], "C": [1.52, 1.52]}, "height_over_the_clean_face's_outermost_heavy_atom_ang": 3.3, "doubt": "With a hole in every cell the work function is under 2 eV, so the species probably draws too many electrons. In one such test, putting the holes twice as far apart cut those by 30%, and the line by 0.11 eV.", "binding_energy_eV": {"r²SCAN": 286.53, "RPBE": 286.39, "PBEsol": 286.35}, "shifts": [{"from": "free BuOH's C bonded to 2 H and 2 C (the mean of 2 such atoms, at 290.44 eV in r²SCAN, which lie from 290.39 to 290.48)", "eV": {"r²SCAN": -1.2, "RPBE": -1.38, "PBEsol": -1.25}, "initial-state_part_in_r²SCAN_eV": 0.61, "final-state_part_in_r²SCAN_eV": -1.81}], "in_r²SCAN": {"bader_charge_without_and_with_the_hole_e": [0.17, -1.08], "species'_gain_of_bader_electrons_with_the_hole": 0.52, "range_of_the_like_atoms'_initial-state_shifts_from_this_one_eV": [0.0, 0.25], "correction_for_the_hole's_images_already_included_eV": -0.02}}, {"line": "C 1s", "atom": "C4", "which_is": "C in BuOH, bonded to 3 H and C", "atoms_like_it_with_itself": 1, "bond_lengths_ang": {"H": [1.09, 1.09, 1.1], "C": [1.52]}, "height_over_the_clean_face's_outermost_heavy_atom_ang": 3.3, "doubt": "With a hole in every cell the work function is under 2 eV, so the species probably draws too many electrons. In one such test, putting the holes twice as far apart cut those by 30%, and the line by 0.11 eV.", "binding_energy_eV": {"r²SCAN": 286.28, "RPBE": 286.14, "PBEsol": 286.06}, "shifts": [{"from": "free BuOH's C bonded to 3 H and C", "eV": {"r²SCAN": -1.44, "RPBE": -1.63, "PBEsol": -1.49}, "initial-state_part_in_r²SCAN_eV": 0.64, "final-state_part_in_r²SCAN_eV": -2.08}], "in_r²SCAN": {"bader_charge_without_and_with_the_hole_e": [0.07, -1.17], "species'_gain_of_bader_electrons_with_the_hole": 0.57, "correction_for_the_hole's_images_already_included_eV": -0.01}}, {"line": "Ti 2p3/2", "atom": "Ti5", "which_is": "surface Ti bonded to 5 N, and to O of the species", "atoms_like_it_with_itself": 1, "bond_lengths_ang": {"N": [2.06, 2.1, 2.12, 2.13, 2.15], "species O": [2.28]}, "height_over_the_clean_face's_outermost_heavy_atom_ang": -0.1, "binding_energy_eV": {"r²SCAN": 454.88, "RPBE": 454.88, "PBEsol": 454.88}, "shifts": [{"from": "the substrate's own line", "eV": {"r²SCAN": 0.16, "RPBE": 0.12, "PBEsol": 0.13}, "initial-state_part_in_r²SCAN_eV": 0.25, "final-state_part_in_r²SCAN_eV": -0.09}], "in_r²SCAN": {"bader_charge_without_and_with_the_hole_e": [1.87, 1.49], "correction_for_the_hole's_images_already_included_eV": 0.0}}], "agreement_of_the_functionals": {"shifts_whose_sign_they_agree_on": 5, "shifts_whose_sign_they_disagree_on": 0, "their_mean_span": "0.16 eV, or 14% of the shifts' mean size"}, "clean_face's_top_atoms'_binding_energies_in_r²SCAN_eV": ["Ti bonded to 5 N, 0.2 Å deep: 454.80", "Ti bonded to 6 N, 2.2 Å deep: 454.55"], "structure": {"about": "In Å, with z along the outward normal. The atoms with lines are numbered, and the rest of the species and the slab's nearest atoms follow.", "cell_ang": [[10.77, 0.0, 0.0], [0.0, 10.77, 0.0], [0.0, 0.0, 21.0]], "atoms": ["O1 0.00 0.00 0.00", "C2 0.90 0.56 0.98", "C3 -0.70 2.53 1.19", "C4 -0.81 4.05 1.12", "Ti5 -0.02 0.29 -2.26", "C 0.73 2.06 1.02", "H -0.33 4.44 0.22", "H -1.85 4.38 1.12", "H -0.31 4.53 1.96", "H -1.31 2.09 0.39", "H -1.11 2.16 2.14", "H 1.14 2.49 0.09", "H 1.36 2.45 1.83", "H 1.93 0.30 0.72", "H 0.65 0.12 1.95", "H 0.19 -0.95 -0.11", "N -0.02 0.26 -4.32", "N -0.44 2.34 -2.19", "N 2.06 0.68 -2.18", "N -2.11 -0.15 -2.19", "N 0.39 -1.82 -2.15", "Ti 1.64 2.75 -2.33", "Ti -0.85 4.40 -2.33", "N 1.22 4.82 -2.17", "Ti -0.43 2.32 -4.33", "Ti -2.08 -0.15 -4.33", "Ti 2.04 0.67 -4.33", "Ti 0.39 -1.80 -4.32", "Ti -2.51 1.92 -2.33", "Ti 2.47 -1.40 -2.33", "Ti -1.69 -2.22 -2.33", "N -1.27 -4.29 -2.17", "N -2.92 3.99 -2.17", "N 3.71 3.16 -2.17"]}, "run_times": ["the ground state of a slab in VASP, in PBEsol and then RPBE and then r²SCAN (119 atoms): 2,126 s on 16 vCPUs (AMD EPYC).", "a core hole of a slab in VASP, in PBEsol and then RPBE and then r²SCAN, 5 runs (119 atoms): 2,221 to 5,058 s each on 16 vCPUs (AMD EPYC, Intel Xeon)."]}